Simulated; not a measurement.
{"step": "CH3CHCH* → CH3CCH* + H*", "face": "CoAl(110)", "about": "Part of a network of reactions for the thermal atomic layer deposition of CoAl on itself. The slab was cut from the crystal at rev-vdW-DF2's lattice (a = 2.839 Å), and is 6.2 Å thick, with its lowest 50% of atoms held and Al and Co outermost. It's the face that NiAl and RhAl have lowest in rev-vdW-DF2, and its surface energy is 5% above that of CoAl's own lowest, (210), at the middle of the film's range of chemical potentials. In rev-vdW-DF2's tests of this slab with Cl, CO and an adatom, a finer k-mesh than the energies' moved an energy of adsorption by up to 0.02 eV (0.8%), a wider cell (where the site was the same) by 0.006 eV (0.3%), and more held layers by 0.04 eV (1.9%), where the percentages are of those energies' mean size. The clean slab has no moment in rev-vdW-DF2, but r²SCAN+rVV10 has a magnetic state that is 41 meV an atom lower, which isn't used.", "method": "Plane-wave PAW DFT in our DFT code. rev-vdW-DF2 made the structures and vibrations, from starts that learned potentials proposed, and r²SCAN+rVV10, optB88-vdW and RPBE are single points on those structures. optB88-vdW is close kin to rev-vdW-DF2, so their agreement shows little, and RPBE has no dispersion, so it binds large fragments too weakly. A star marks what is adsorbed. Each fragment is alone in its cell on a clean face, where a film that grows is crowded and rough. Energies are electronic, with no zero-point energy unless they say so. The slab is Al32Co32, with its lowest 32 atoms held, in a cell of 0.91 nm² by 22.5 Å, with a dipole correction. Its k-mesh is 2×2 shifted for structures and 3×3 shifted for energies, which are extrapolated from a Gaussian smearing of 0.2 eV. Each energy had a search for lower electronic states. rev-vdW-DF2's also tested for a magnet, and the other methods have spin only where it found one. Wavenumbers are with the slab held still, so by the reduced mass the stretch of a bond to one of its atoms is too low, by up to about half where that atom is much the lighter. Reactants and products are each at their lowest found, and apart, from runs that aren't among those timed here. Atoms count as bonded within 1.22 times the sum of their covalent radii plus 0.1 Å, and hollows of different stacking aren't told apart.", "search": "The learned potential PET-MAD began 18 scans and 40 guesses with the bonds half made, and refined the lowest, which it also tried at 24 other places. Another learned potential climbed from 32 copies of the lowest tops. DFT tried 4 of the lowest paths, and a lower one may exist. Moves between sites and conformers are taken to be faster than the step. One calculator jumped between all these structures, which is the likely cause of any warning on its trajectory's energy.", "known_errors": ["Against 15 barriers of small molecules on Ru, Rh, Ir and NiAl, derived from measurements (three are those of functionals that match molecular beams, one of them RPBE), the mean absolute error was 0.41 eV (46% of the mean size) in rev-vdW-DF2, 0.50 (55%) in r²SCAN+rVV10, 0.35 (39%) in optB88-vdW and 0.16 (18%) in RPBE. On average rev-vdW-DF2 put the 7 from the gas 0.56 eV (77%) too low, the 5 splittings on the surface 0.29 eV (31%) too low and the 3 recombinations 0.28 eV (22%) too high. In rev-vdW-DF2, 29 differences between them of over 0.2 eV (0.87 on average) were 58% off, and 86% had the right sign. So rev-vdW-DF2 missed our pass mark (0.2 eV and 25%, with differences under 50% off and 85% right in sign). RPBE met it. Trends between faces are barely tested. No measured case had a halogen, a precursor or a large ligand, or was on Mo or a silicide.", "A random 162 steps were searched again on PET-MAD alone, about three times as hard and from another seed. In rev-vdW-DF2 its top was over 0.1 eV lower (about 14% of a typical barrier) in 24, and that much higher in 11. Only 10 of the lower ones were converged saddles that lead to the products, and those were at most 0.5 eV lower.", "As a test of the program alone, VASP made r²SCAN+rVV10 single points on the same structures for 1099 steps of smaller fragments without spin. Its barriers differed from our DFT code's by a mean 0.004 eV (0.6% of their mean size), and by at most 0.03."], "outcome": "The top is a saddle that was converged on DFT's forces, with a negative curvature along its mode. DFT relaxations from its two sides gave the structures before and after it. Those could stop at 0.05 eV/Å, so either may be a shelf and no true minimum.", "top_above_the_reactants_eV": {"rev-vdW-DF2": 0.55, "r²SCAN+rVV10": 0.54, "optB88-vdW": 0.58, "RPBE": 0.69, "range": "0.15 eV, 25% of their mean size (0.04 eV without RPBE)"}, "reaction_energy_eV": {"rev-vdW-DF2": -0.77, "r²SCAN+rVV10": -0.97, "optB88-vdW": -0.71, "RPBE": -0.61, "range": "0.36 eV, 47% of their mean size (0.26 eV without RPBE)", "signs": "agree"}, "rates": {"about": "By transition-state theory, at kT/h over the highest in free energy of the top and the two sides, with no tunnelling, diffusion or count of equivalent paths. Where two fragments meet, a constant is per site, and is to be multiplied by both coverages. The adsorbate's atoms vibrate harmonically on a rigid slab, with imaginary modes and those under 50 cm⁻¹ raised to that, which understates the entropy of what is loosely bound.", "°C": [200, 300, 400], "forward": {"rev-vdW-DF2_zero_point_change_to_the_top_eV": -0.14, "rev-vdW-DF2_prefactor_over_the_top_at_300_°C_per_s": "6.6e+12", "log10_rate_constant_per_s": {"rev-vdW-DF2": [8.3, 9.2, 9.8], "r²SCAN+rVV10": [8.4, 9.2, 9.8], "optB88-vdW": [8.0, 8.9, 9.5], "RPBE": [6.9, 8.0, 8.7], "range": [1.5, 1.2, 1.1], "range_without_RPBE": [0.4, 0.3, 0.3]}}, "backward": {"rev-vdW-DF2_zero_point_change_to_the_top_eV": 0.0, "rev-vdW-DF2_prefactor_over_the_top_at_300_°C_per_s": "6.1e+12", "log10_rate_constant_per_s": {"rev-vdW-DF2": [-1.3, 1.2, 2.9], "r²SCAN+rVV10": [-3.3, -0.5, 1.5], "optB88-vdW": [-1.0, 1.5, 3.2], "RPBE": [-1.0, 1.4, 3.1], "range": [2.3, 2.0, 1.7], "range_without_RPBE": [2.3, 2.0, 1.7]}}}, "in_rev-vdW-DF2": {"apart": {"CH3CHCH*": "C to 1 Al and 2 Co; C to 1 Co", "CH3CCH*": "C to 1 Al and 2 Co (×2)", "H*": "H to 2 Co"}, "along_the_path": {"before": {"eV_against_the_top_on_the_structures_mesh": -0.07, "parting_C3–H4_Å": 1.22, "bonded": "C to 1 Al and 1 Co; C to 2 Co; H to 1 Co"}, "top": {"eV_against_the_top_on_the_structures_mesh": 0.0, "parting_C3–H4_Å": 1.51, "bonded": "C to 1 Al and 1 Co; C to 1 Al and 2 Co; H to 1 Co"}, "after": {"eV_against_the_top_on_the_structures_mesh": -1.11, "parting_C3–H4_Å": 2.97, "bonded": "C to 1 Al and 2 Co (×2); H to 2 Co"}}, "at_the_top": {"bonds_to_the_slab_Å": {"C1–Co(s)": [2.0], "C1–Al(s)": [2.01], "C3–Co(s)": [2.01, 2.13], "C3–Al(s)": [2.55], "H4–Co(s)": [1.52]}, "own_bonds_Å": {"C1–H2": 1.1, "C1–C3": 1.42, "C3–C5": 1.52, "C5–H6": 1.1, "C5–H7": 1.1, "C5–H8": 1.1}, "bader_charge_e": -1.15, "bader_charges_e": {"C1": -0.78, "H2": 0.03, "C3": -0.36, "H4": -0.08, "C5": 0.01, "H6": 0.02, "H7": 0.02, "H8": -0.0}, "work_function_eV": {"clean": 5.0, "with_it": 4.47}, "d_band_centre_of_the_bonded_atoms_when_clean_eV": -0.72, "largest_move_of_a_slab_atom_Å": 0.19, "wavenumbers_cm-1": "637i 117 153 167 253 308 409 454 576 620 749 902 986 988 1105 1252 1346 1414 1430 1896 2918 2974 2985 3001", "structure_Å": "C1 0.00 0.00 1.49; H2 0.20 0.64 2.36; C3 0.42 -1.35 1.49; H4 -0.80 -2.24 1.35; C5 1.07 -1.94 2.73; H6 1.81 -1.24 3.14; H7 0.30 -2.10 3.51; H8 1.56 -2.91 2.56; Al(s) -1.39 0.10 0.05; Co(s) 1.20 -0.17 -0.10; Al(s) 2.14 -2.42 -0.06; Co(s) -0.32 -2.36 -0.08"}}, "run_times": ["a search for a fragment's poses with the learned potential PET-MAD (72 atoms): 357 s on 16 vCPUs (Intel Xeon).", "a search for a step's saddles with the learned potential PET-MAD (72 atoms): 923 s on 16 vCPUs (AMD EPYC).", "rev-vdW-DF2 search for a saddle and its ends in our DFT code, with the learned potential PET-MAD choosing the steps, 2 runs (72 atoms): 417 to 493 s each on 16 vCPUs (AMD EPYC).", "rev-vdW-DF2 relaxation of a slab in our DFT code (64 atoms): 17 s on 16 vCPUs (AMD EPYC).", "rev-vdW-DF2 single point on a slab in our DFT code, with a search for lower electronic states, 3 runs (64 to 72 atoms): 11 to 538 s each on 16 vCPUs (AMD EPYC).", "r²SCAN+rVV10 single point on a slab in our DFT code, with a search for lower electronic states, 2 runs (64 to 72 atoms): 62 to 121 s each on 16 vCPUs (AMD EPYC).", "optB88-vdW single point on a slab in our DFT code, with a search for lower electronic states, 2 runs (64 to 72 atoms): 23 to 46 s each on 16 vCPUs (AMD EPYC).", "RPBE single point on a slab in our DFT code, with a search for lower electronic states, 2 runs (64 to 72 atoms): 15 to 28 s each on 16 vCPUs (AMD EPYC).", "searches for saddles and their ends with a learned potential, and not DFT (72 atoms): 24 s on one shared H100.", "rev-vdW-DF2 force constants of an adsorbate by finite differences in our DFT code, 2 runs (72 atoms): 265 to 296 s each on 16 vCPUs (AMD EPYC, Intel Xeon)."]}